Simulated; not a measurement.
{"series": "The ions of Zr(NCO)₄₋ₙ(NMe2)ₙ, in the gas", "what_changes": "the number of NCO ligands that NMe2 replaces, n", "about": "These values are gathered from the members' own records, and the series may have further members that aren't given here. A pair of members is compared in the methods that have both. The methods disagree on it if two put it in opposite orders, each by more than any stated margin, and it's otherwise too close to tell if one is within that margin. Signs are counted likewise. A percentage is null where the mean size is within the margin. Agreement between methods doesn't show that they're right.", "quantities": [{"quantity": "the vertical ionisation energy, in eV", "methods_and_checks": ["Single points in PySCF, in a triple-zeta basis with diffuse functions (quadruple zeta for CCSD(T)), on ωB97X-D3(BJ) structures, with a shared spin–orbit shift and, unless the value is vertical, zero-point energy. A member may never have been made. The check that follows covers only the members that are marked as within it. On 24 measured vertical ionisation energies of transition metals' compounds (d⁰ and d¹⁰ halides and oxides, metallocenes and two carbonyls), ωB97M-V is off by a mean of 0.22 eV (2.3%), which passes the limit of 5% that was set beforehand, as do its trends."], "members": [{"member": "Zr(NCO)4", "ωB97M-V": 11.17, "PBE0-D3(BJ)": 10.57, "r²SCAN-D4": 10.11, "B2GP-PLYP-D3(BJ)": 11.02}, {"member": "Zr(NCO)(NMe2)3", "ωB97M-V": 8.2, "PBE0-D3(BJ)": 7.83, "r²SCAN-D4": 7.51, "B2GP-PLYP-D3(BJ)": 8.17}, {"member": "Zr(NMe2)4", "ωB97M-V": 7.52, "PBE0-D3(BJ)": 7.03, "r²SCAN-D4": 6.68, "B2GP-PLYP-D3(BJ)": 7.3}], "agreement": {"margin": 0.05, "all methods": {"on_each_member's_sign": {"agree": 3, "disagree": 0}, "on_each_pair's_order": {"agree": 3, "disagree": 0}}, "PBE0-D3(BJ) against ωB97M-V": {"on_each_member's_sign": {"agree": 3, "disagree": 0}, "on_each_pair's_order": {"agree": 3, "disagree": 0}, "mean_difference": -0.487, "mean_absolute_difference_as_percent_of_the_mean_size": 5.4, "mean_absolute_difference_in_changes_between_members_as_percent_of_their_mean_size": 6.3}, "r²SCAN-D4 against ωB97M-V": {"on_each_member's_sign": {"agree": 3, "disagree": 0}, "on_each_pair's_order": {"agree": 3, "disagree": 0}, "mean_difference": -0.863, "mean_absolute_difference_as_percent_of_the_mean_size": 9.6, "mean_absolute_difference_in_changes_between_members_as_percent_of_their_mean_size": 10.1}, "B2GP-PLYP-D3(BJ) against ωB97M-V": {"on_each_member's_sign": {"agree": 3, "disagree": 0}, "on_each_pair's_order": {"agree": 3, "disagree": 0}, "mean_difference": -0.133, "mean_absolute_difference_as_percent_of_the_mean_size": 1.5, "mean_absolute_difference_in_changes_between_members_as_percent_of_their_mean_size": 5.2}}}, {"quantity": "the adiabatic ionisation energy, in eV", "methods_and_checks": ["Single points in PySCF, in a triple-zeta basis with diffuse functions (quadruple zeta for CCSD(T)), on ωB97X-D3(BJ) structures, with a shared spin–orbit shift and, unless the value is vertical, zero-point energy. A member may never have been made. Each ion has the lowest form that any start reached. Other isomers weren't searched for, and may lie lower. The check that follows covers only the members that are marked as within it. On 23 measured adiabatic ionisation energies of transition metals' compounds (small oxides, carbonyls, Cp compounds and three monofluorides), ωB97M-V is off by a mean of 0.22 eV (2.9%), which passes the limit of 5% that was set beforehand, as do its trends."], "members": [{"member": "Zr(NCO)4", "note": "In r²SCAN-D4 the adiabatic ionisation energy is above the vertical one, by up to 0.15 eV in electronic energy, which a method's own lowest structures and states couldn't give. These are single points on ωB97X-D3(BJ)'s, so at least one of the two values is poor there.", "ωB97M-V": 10.66, "PBE0-D3(BJ)": 10.42, "r²SCAN-D4": 10.23, "B2GP-PLYP-D3(BJ)": 10.65}, {"member": "Zr(NCO)(NMe2)3", "ωB97M-V": 7.35, "PBE0-D3(BJ)": 7.11, "r²SCAN-D4": 6.99, "B2GP-PLYP-D3(BJ)": 7.3}, {"member": "Zr(NMe2)4", "ωB97M-V": 6.79, "PBE0-D3(BJ)": 6.61, "r²SCAN-D4": 6.46, "B2GP-PLYP-D3(BJ)": 6.74}], "agreement": {"margin": 0.05, "all methods": {"on_each_member's_sign": {"agree": 3, "disagree": 0}, "on_each_pair's_order": {"agree": 3, "disagree": 0}}, "PBE0-D3(BJ) against ωB97M-V": {"on_each_member's_sign": {"agree": 3, "disagree": 0}, "on_each_pair's_order": {"agree": 3, "disagree": 0}, "mean_difference": -0.22, "mean_absolute_difference_as_percent_of_the_mean_size": 2.7, "mean_absolute_difference_in_changes_between_members_as_percent_of_their_mean_size": 1.6}, "r²SCAN-D4 against ωB97M-V": {"on_each_member's_sign": {"agree": 3, "disagree": 0}, "on_each_pair's_order": {"agree": 3, "disagree": 0}, "mean_difference": -0.373, "mean_absolute_difference_as_percent_of_the_mean_size": 4.5, "mean_absolute_difference_in_changes_between_members_as_percent_of_their_mean_size": 2.6}, "B2GP-PLYP-D3(BJ) against ωB97M-V": {"on_each_member's_sign": {"agree": 3, "disagree": 0}, "on_each_pair's_order": {"agree": 3, "disagree": 0}, "mean_difference": -0.0367, "mean_absolute_difference_as_percent_of_the_mean_size": 0.4, "mean_absolute_difference_in_changes_between_members_as_percent_of_their_mean_size": 1.0}}}, {"quantity": "the adiabatic electron affinity, in eV", "methods_and_checks": ["Single points in PySCF, in a triple-zeta basis with diffuse functions (quadruple zeta for CCSD(T)), on ωB97X-D3(BJ) structures, with a shared spin–orbit shift and, unless the value is vertical, zero-point energy. A member may never have been made. Each ion has the lowest form that any start reached. Other isomers weren't searched for, and may lie lower. The check that follows covers only the members that are marked as within it. On 36 measured adiabatic electron affinities of transition metals' compounds (mostly oxides and carbonyls, with only two halides), ωB97M-V is off by a mean of 0.20 eV (9.8%), which passes the limit of 12% that was set beforehand, as do its trends."], "members": [{"member": "Zr(NCO)4", "ωB97M-V": 1.74, "PBE0-D3(BJ)": 1.68, "r²SCAN-D4": 1.62, "B2GP-PLYP-D3(BJ)": 1.65}, {"member": "Zr(NCO)(NMe2)3", "ωB97M-V": 0.04, "PBE0-D3(BJ)": 0.05, "r²SCAN-D4": 0.05, "B2GP-PLYP-D3(BJ)": -0.11}, {"member": "Zr(NMe2)4", "note": "In ωB97M-V the anion lies above the neutral and a free electron, so it's at best metastable.", "ωB97M-V": -0.39, "PBE0-D3(BJ)": -0.37, "r²SCAN-D4": -0.34, "B2GP-PLYP-D3(BJ)": -0.56}], "agreement": {"margin": 0.05, "all methods": {"on_each_member's_sign": {"agree": 2, "disagree": 0, "too_close_to_tell": 1}, "on_each_pair's_order": {"agree": 3, "disagree": 0}}, "PBE0-D3(BJ) against ωB97M-V": {"on_each_member's_sign": {"agree": 2, "disagree": 0, "too_close_to_tell": 1}, "on_each_pair's_order": {"agree": 3, "disagree": 0}, "mean_difference": -0.01, "mean_absolute_difference_as_percent_of_the_mean_size": 4.1, "mean_absolute_difference_in_changes_between_members_as_percent_of_their_mean_size": 3.8}, "r²SCAN-D4 against ωB97M-V": {"on_each_member's_sign": {"agree": 2, "disagree": 0, "too_close_to_tell": 1}, "on_each_pair's_order": {"agree": 3, "disagree": 0}, "mean_difference": -0.02, "mean_absolute_difference_as_percent_of_the_mean_size": 8.3, "mean_absolute_difference_in_changes_between_members_as_percent_of_their_mean_size": 8.0}, "B2GP-PLYP-D3(BJ) against ωB97M-V": {"on_each_member's_sign": {"agree": 2, "disagree": 0, "too_close_to_tell": 1}, "on_each_pair's_order": {"agree": 3, "disagree": 0}, "mean_difference": -0.137, "mean_absolute_difference_as_percent_of_the_mean_size": 18.9, "mean_absolute_difference_in_changes_between_members_as_percent_of_their_mean_size": 3.8}}}, {"quantity": "the peak of the total cross section for ionisation by electrons, in Å²", "methods_and_checks": ["The binary-encounter-Bethe (BEB) model, on PySCF's Hartree–Fock orbitals with its threshold moved to DFT's ionisation energy, or on G₀W₀'s levels from ωB97X-D3(BJ). Both have core potentials beyond Ne. On 1 measured peak cross section of a transition metal's compound, BEB on Hartree–Fock's levels is off by 0.30 Å² (2.0%), but that is too few to judge."], "members": [{"member": "Zr(NCO)4", "BEB on Hartree–Fock's levels": 18.9, "BEB on G₀W₀'s levels": 21.9}, {"member": "Zr(NCO)(NMe2)3", "BEB on Hartree–Fock's levels": 31.5, "BEB on G₀W₀'s levels": 35.5}, {"member": "Zr(NMe2)4", "BEB on Hartree–Fock's levels": 35.9, "BEB on G₀W₀'s levels": 41.2}], "agreement": {"BEB on G₀W₀'s levels against BEB on Hartree–Fock's levels": {"on_each_member's_sign": {"agree": 3, "disagree": 0}, "on_each_pair's_order": {"agree": 3, "disagree": 0}, "mean_difference": 4.1, "mean_absolute_difference_as_percent_of_the_mean_size": 14.3, "mean_absolute_difference_in_changes_between_members_as_percent_of_their_mean_size": 13.5}}}, {"quantity": "the mean static electronic polarisability, in Å³", "methods_and_checks": ["ωB97M-V without its VV10 term, in PySCF, with all electrons in x2c-TZVPPall and diffuse functions. The polarisability is the electronic part alone, from the dipole in small static fields. The check that follows covers only the members that are marked as within it. On 16 measured polarisabilities (of hydrides, halides, three metallocenes and OsO4), ωB97M-V is off by a mean of 0.31 Å³ (3.6%), which passes the limit of 6% that was set beforehand, as do its trends."], "members": [{"member": "Zr(NCO)4", "ωB97M-V": 20.5}, {"member": "Zr(NCO)(NMe2)3", "ωB97M-V": 25.7}, {"member": "Zr(NMe2)4", "ωB97M-V": 27.8}]}]}